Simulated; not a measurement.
{"formula": "Ru4InSn6", "space_group": "I-42m", "property": "orbital make-up of the electronic states", "method": {"name": "r²SCAN, with Löwdin's projections of the states", "program": "our DFT code", "known_error": "In our tests on 61 crystals, our DFT code and VASP agreed within 0.05 eV on a centre and 1 point on a share nine times in ten, but another choice of orbitals often changes a share by 10 to 60% of itself, and typically moves a centre by 0.1 eV, or by 0.3 for an early metal's d and 0.7 for a metal's p."}, "notes": ["Our DFT code projects the states on free atoms' orbitals, made orthogonal by Löwdin's method, and our own script averages over energy, so counts and shares are approximate.", "A shell's centre is the mean energy of the middle 80% of its filled states, over all its element's atoms, and its marks are the means around their 10% and 90% points. Its count includes its share of the bonds, so a formally empty shell has one too.", "Energies are from the Fermi level, and states are counted down to −12 eV, or −17 for In 5s, In 5p, Sn 5s and Sn 5p. A shell may have gaps between its marks, so its centre is a mean and needn't be a level. Weight in a distant band can pull a mark far out, and the centre too.", "Densities of states are of both spins, and are converged to about 5%, except beside narrow peaks and in dips. Those at the Fermi level are averaged over about 0.1 eV, so beside a steep edge they take in its tail.", "The rest of the states lies in shells that aren't named, such as most elements' outer s, or in no orbital, as between the atoms. Most metals' empty p shells aren't projected on, so their neighbours' counts and shares take in part of that weight.", "These states are calculated without spin–orbit coupling, which would split In 5p and Sn 5p."], "values": {"filled_shells": {"Ru 4d": {"electrons_per_atom": 7.6, "centre_eV": -2.0, "lower_mark_eV": -4.5, "upper_mark_eV": -0.6}, "In 5s": {"electrons_per_atom": 1.2, "centre_eV": -5.03, "lower_mark_eV": -8.1, "upper_mark_eV": -2.3}, "In 5p": {"electrons_per_atom": 1.8, "centre_eV": -3.33, "lower_mark_eV": -8.6, "upper_mark_eV": -0.7}, "Sn 5s": {"electrons_per_atom": 1.4, "centre_eV": -7.21, "lower_mark_eV": -9.4, "upper_mark_eV": -2.9}, "Sn 5p": {"electrons_per_atom": 2.4, "centre_eV": -3.0, "lower_mark_eV": -7.0, "upper_mark_eV": -0.7}}, "states_at_the_fermi_level_per_eV_per_atom": 0.56, "mean_states_per_eV_per_atom_in_ranges_from_the_fermi_level": {"−1.5 to 0 eV": 1.06, "−0.3 to 0 eV": 0.5, "0 to 0.3 eV": 0.25, "0 to 1.5 eV": 0.31}, "shares_at_the_fermi_level_percent": {"Ru 4d": 64, "Sn 5p": 24, "Sn 5s": 4, "In 5p": 3, "In 5s": 1, "the rest": 4}, "states_at_the_fermi_level_per_eV_per_atom_of_its_element": {"Ru 4d": 0.98, "In 5s": 0.054, "In 5p": 0.19, "Sn 5s": 0.045, "Sn 5p": 0.24}}, "structure": {"cell": {"a": 6.76, "c": 10.048}, "sites": [["Ru", "8i", 0.1794, 0.1794, 0.4221], ["In", "2a", 0, 0, 0], ["Sn", "4c", 0, 0.5, 0], ["Sn", "8i", 0.1698, 0.1698, 0.7085]], "relaxed_in": "r²SCAN", "starting_structure": "a calculated one from the Alexandria database"}, "ground_state": {"method": "r²SCAN", "program": "our DFT code", "energy_above_hull_meV_per_atom": 66, "magnetic_order": "none"}, "notes_on_the_results": {"notes": ["Within 1.5 eV of the Fermi level the density of states, per eV and atom and averaged over about 0.1 eV, is highest (1.50) at −1.20 eV. It stays above half of that from −2.23 to −0.38 eV, which reaches beyond those 1.5 eV. Within 1.5 eV of the Fermi level it is lowest (0.16) at +0.30 eV."]}, "run_times": {"this_property": ["Our DFT code, r²SCAN single point with density of states (11 atoms, 7×7×7 k-mesh, 13×13×13 k-mesh for the density of states): 53 s on 16 vCPUs (AMD EPYC)."]}}